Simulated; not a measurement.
{"formula": "CaAgScTe3", "space_group": "C2/m", "property": "Bader charges", "method": {"name": "r²SCAN+rVV10, with Bader's analysis of the density", "program": "our DFT code", "known_error": "In our tests on over 100 crystals, our DFT code's and VASP's mean charges of an element differed by 0.01 e in the median, and by about 0.3 e at most, in perchlorates, where our DFT code's match a calculation with all the electrons."}, "notes": ["Sites are numbered by element in the order of the structure's list, and are given only where an element's atoms differ by 0.05 e or more.", "A Bader charge is not an oxidation state: in a salt it's usually smaller, and in an alloy it also counts how the atoms share the space.", "Our own script averages the atoms' charges, and gives any maximum of the density on a bond between two like atoms of a non-metal or metalloid to those atoms.", "The values leave out spin–orbit coupling.", "The remaining notes are on the crystal's structure and ground state.", "r²SCAN+rVV10 puts Cu's and Ag's filled d levels too high, so such a compound's gap is typically 0.6 to 1.1 eV too narrow, and can close.", "With spin–orbit coupling a gap in r²SCAN+rVV10 is usually too narrow, so it needn't be nearer the real one than the gap without."], "structure": {"cell": {"a": 18.925, "b": 4.193, "c": 8.724, "beta": 102.19}, "sites": [["Ag", "4i", 0.0408, 0, 0.7135], ["Ca", "4i", 0.3717, 0, 0.9283], ["Sc", "4i", 0.3357, 0, 0.4117], ["Te", "2a", 0, 0, 0], ["Te", "2d", 0, 0.5, 0.5], ["Te", "4i", 0.1748, 0, 0.3601], ["Te", "4i", 0.1883, 0, 0.8333]], "relaxed_in": "r²SCAN+rVV10", "starting_structure": "a calculated one from the Open Quantum Materials Database"}, "values": {"mean_charges_e": {"Ag": 0.09, "Ca": 1.49, "Sc": 1.7, "Te": -1.09}, "charges_of_unlike_sites_e": {"Te1": -1.09, "Te2": -0.76, "Te3": -1.23, "Te4": -1.12}, "mean_basin_volumes_Å3": {"Ag": 22.5, "Ca": 15.2, "Sc": 12.1, "Te": 39.8}}, "ground_state": {"method": "r²SCAN+rVV10", "program": "our DFT code", "energy_above_hull_meV_per_atom": 63, "magnetic_order": "none"}, "run_times": {"this_property": ["Our DFT code, r²SCAN+rVV10 single point with Bader charges (12 atoms, 135 k-points): 12 s on 16 vCPUs (AMD EPYC)."]}}